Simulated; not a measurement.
{"formula": "Ga2Se2S", "space_group": "Cc", "property": "elastic stiffness", "method": {"name": "r²SCAN, from the stresses under strains of about 1% with the atoms relaxed, at 0 K", "program": "dft", "known_error": "In our tests of r²SCAN on semiconductors and insulators without moments, the bulk modulus was typically 6% from the measured one (167 crystals), and the shear modulus 4%, mostly too high (57)."}, "notes": ["The constants are the independent ones, in Voigt's notation, with x along a and y in the plane of a and b.", "The first three moduli are a polycrystal's, as Hill's means of Reuss's and Voigt's bounds, and they give the sound speeds and the Debye temperature. The hydrostatic bulk modulus is a single crystal's, in the limit of zero pressure. The minimum conductivity is Cahill's estimate of what vibrations alone would carry in the same solid fully disordered, at high temperature, and isn't the crystal's.", "An elastically stable crystal can still have unstable vibrations.", "The remaining notes are on the crystal's structure and ground state.", "The gap in r²SCAN is typically 20 to 30% too narrow, by our tests."], "values": {"bulk_modulus_GPa": 36.3, "shear_modulus_GPa": 25.1, "young_modulus_GPa": 61.2, "poisson_ratio": 0.22, "elastically_stable": true, "elastic_constants_GPa": {"C11": 54.0, "C12": 21.1, "C13": 14.3, "C22": 68.3, "C23": 18.8, "C33": 108, "C44": 26.4, "C55": 22.2, "C66": 22.7, "C15": -3.1, "C25": -0.5, "C35": -5.2, "C46": -0.6}, "density_g_per_cm3": 4.56, "hydrostatic_bulk_modulus_GPa": 35.1, "bulk_modulus_bounds_GPa": [35.1, 37.6], "shear_modulus_bounds_GPa": [24.3, 26.0], "universal_anisotropy_index": 0.42, "bulk_over_shear_modulus": 1.45, "young_moduli_along_x_y_z_GPa": [46.5, 58.3, 100.0], "linear_compressibilities_along_x_y_z_per_TPa": [13.7, 8.76, 6.12], "longitudinal_sound_speed_km_per_s": 3.91, "transverse_sound_speed_km_per_s": 2.35, "mean_sound_speed_km_per_s": 2.6, "debye_temperature_K": 268, "minimum_lattice_thermal_conductivity_W_per_m_K": 0.58}, "structure": {"cell": {"a": 11.644, "b": 6.607, "c": 7.24, "beta": 120.56}, "sites": [["Ga", "4a", 0, 0.0718, 0], ["Ga", "4a", 0.1558, 0.4101, 0.482], ["Se", "4a", 0.2063, 0.0881, 0.6332], ["Se", "4a", 0.3614, 0.3937, 0.1094], ["S", "4a", 0.0328, 0.4127, 0.107]], "relaxed_in": "r²SCAN", "starting_structure": "a calculated one from the Open Quantum Materials Database"}, "ground_state": {"method": "r²SCAN", "program": "dft", "energy_above_hull_meV_per_atom": 15, "magnetic_order": "none"}, "notes_on_the_results": {"notes": ["The remaining notes are on the crystal's structure and ground state.", "Another structure of this formula, one from OQMD in space group Cc too but with its atoms arranged differently, lies 11 meV per atom below the crystal."]}, "run_times": {"this_property": ["r²SCAN relaxation in a fixed cell for the elastic constants, 9 runs (10 atoms, 100 k-points): from 14 s (3 steps) to 74 s (5 steps) on 16 vCPUs, summing to 4.7 min."]}}